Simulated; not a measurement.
{"formula": "MnC6H2O4N2·2H2O", "space_group": "P-1", "property": "effective masses", "method": {"name": "r²SCAN+rVV10 without spin–orbit coupling or phonons, as the bare bands' conductivity masses, averaged over each edge's carriers at 300 K", "program": "The DFT code and BoltzTraP2 26.3.1", "known_error": "We have no test on magnets or on bands as narrow as its holes', whose masses depend strongly on the functional, and whose real carriers often hop as small polarons."}, "notes": ["A carrier's mass is the harmonic mean over directions.", "The distance to the next band is the least at one k-point, among the states within 0.1 eV of the edge.", "The moments are held in their order, which a real crystal may have lost at 300 K. Another order, even of nearly the same energy, can halve or double a heavy mass.", "Values are capped at 50 mₑ. A heavier mass is only rough, and the interpolation's noise can make it far too light.", "The remaining notes are on the crystal's structure and ground state.", "Without a U, the gap in r²SCAN+rVV10 of a compound with moments on an open d shell can be several times too narrow.", "r²SCAN+rVV10 can choose the wrong magnetic order, or give one to a crystal that really has none."], "caution": "Some of these results are doubtful; see the notes after them.", "structure": {"cell": {"a": 4.892, "b": 6.432, "c": 7.274, "alpha": 101.4, "beta": 102.89, "gamma": 111.92}, "sites": [["Mn", "1a", 0, 0, 0], ["C", "2i", 0.0946, 0.8747, 0.3823], ["C", "2i", 0.1034, 0.8559, 0.5707], ["C", "2i", 0.216, 0.7414, 0.2531], ["O", "2i", 0.194, 0.7683, 0.0827], ["O", "2i", 0.3339, 0.6225, 0.3245], ["O", "2i", 0.455, 0.2949, 0.1326], ["N", "2i", 0.01, 0.9823, 0.6878], ["H", "2i", 0.193, 0.7423, 0.6275], ["H", "2i", 0.4025, 0.6819, 0.9457], ["H", "2i", 0.4419, 0.4411, 0.1945]], "relaxed_in": "r²SCAN+rVV10", "starting_structure": "a measured one from the Crystallography Open Database"}, "values": {"electron_mass_mₑ": 2.1, "electron_masses_by_direction_mₑ": {"at 15° from a": 1.1, "at 20° from [111]": 3.2, "at 7° from [01−1]": 4.4}, "electron_density_of_states_mass_mₑ": 2.3, "effective_density_of_conduction_states_at_300_K_per_cm3": 8.5e+19, "distance_to_the_next_conduction_band_of_its_spin_eV": 0.37, "hole_mass_mₑ": "over 50", "hole_masses_by_direction_mₑ": {"at 10° from [1−11]": "over 50", "at 21° from the normal to the ac plane": "over 50", "at 23° from a": "over 50"}, "hole_density_of_states_mass_mₑ": 21, "effective_density_of_valence_states_at_300_K_per_cm3": 2.5e+21, "distance_to_the_next_valence_band_of_its_spin_eV": 0.12}, "ground_state": {"method": "r²SCAN+rVV10", "program": "dft", "energy_above_hull_meV_per_atom": 161, "magnetic_order": "antiferromagnetic"}, "notes_on_the_results": {"notes": ["Holes: 72 mₑ at 10° from [1−11], 180 at 21° from the normal to the ac plane and 220 at 23° from a, with a harmonic mean of 120. Their density-of-states mass, with all bands and valleys, is 21.4 mₑ. At the edge's own wavevector, the next band of its spin lies 0.18 eV lower. Among the states within 0.1 eV of the edge, that vertical distance falls to about 0.12 eV.", "The gap of these bands, 0.61 eV, is well under HSE06's, 2.30, so their edges may be other states than the real ones, or have other shapes.", "The magnetic cell is twice as large as the crystal's primitive cell. That folds the bands, so the next band can be the same one, brought from another wavevector.", "The remaining notes are on the crystal's structure and ground state.", "Its volume ends 7% smaller than in the measured structure from which it began. The calculation leaves out thermal and zero-point expansion."]}, "run_times": {"this_property": ["r²SCAN+rVV10 single point with band energies, 5 runs (42 atoms, 120 k-points, spin-polarised): from 37 s (bands at 82 k-points) to 81 s (bands at 320 k-points) on 16 vCPUs (AMD EPYC), summing to 5.0 min.", "BoltzTraP2, band interpolation and Boltzmann transport (42 atoms, 8 bands, 422 irreducible k-points): 9 s on 4 vCPUs (AMD EPYC).", "Together these used 81 vCPU-minutes."]}}